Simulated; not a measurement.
{"formula": "MgPuF5", "space_group": "C2/c", "property": "orbital make-up of the electronic states", "method": {"name": "r²SCAN+U (U = 1 eV on Pu), with Löwdin's projections of the states", "program": "dft", "known_error": "We haven't tested it with a U on an f shell, and without a U another choice of orbitals often changes a share by 10 to 60% of itself, and typically moves a centre by 0.1 eV, or by 0.3 for an early metal's d and 0.7 for a metal's p."}, "notes": ["The DFT code projects the states on free atoms' orbitals, made orthogonal by Löwdin's method, and our own script averages over energy, so counts and shares are approximate.", "A shell's centre is the mean energy of the middle 80% of its filled states, over all its element's atoms, and its marks are the means around their 10% and 90% points. Its count includes its share of the bonds, so a formally empty shell has one too.", "What a shell has below the lowest energy that is counted, as in the 2s bands of N, O and F, is left out, so its count can be short.", "Energies are from the valence-band top, and states are counted down to −12 eV. A shell may have gaps between its marks, so its centre is a mean and needn't be a level. Weight in a distant band can pull a mark far out, and the centre too.", "The U lowers the filled states of the shell that it acts on and raises the empty ones, so these figures depend on its size.", "In reality the 5f states of Pu are much changed by spin–orbit coupling and by correlation, which are left out, so their figures are only a rough guide.", "The shares of the highest filled and the lowest empty state are means over any states that are degenerate with them. Those within 0.3 eV can differ, since a flatter band nearby can outweigh that state.", "The rest of the states lies in shells that aren't named, such as most elements' outer s, or in no orbital, as between the atoms. Most metals' empty p shells aren't projected on, so their neighbours' counts and shares take in part of that weight.", "The d shell of Pu is wide enough to take in part of the neighbours' states, so its weight in the filled states can be too high.", "The remaining notes are on the crystal's structure and ground state.", "With spin–orbit coupling a gap in r²SCAN+U is usually too narrow, so it needn't be nearer the real one than the gap without.", "r²SCAN+U can choose the wrong magnetic order, or give one to a crystal that really has none."], "caution": "The crystal's structure or ground state is in some doubt; see the notes after the results.", "values": {"filled_shells": {"Pu 6d": {"electrons_per_atom": 0.9, "centre_eV": -5.89, "lower_mark_eV": -7.1, "upper_mark_eV": -4.5}, "Pu 5f": {"electrons_per_atom": 5.2, "centre_eV": -0.38, "lower_mark_eV": -2.6, "upper_mark_eV": 0.0}, "F 2p": {"electrons_per_atom": 5.6, "centre_eV": -5.29, "lower_mark_eV": -6.6, "upper_mark_eV": -4.3}}, "shares_within_0.3_eV_of_the_valence_band_top_percent": {"Pu 5f": 96, "F 2p": 3, "the rest": 1}, "shares_within_0.3_eV_of_the_conduction_band_bottom_percent": {"Pu 5f": 94, "F 2p": 3, "Pu 6d": 2, "the rest": 1}, "shares_of_the_highest_filled_state_percent": {"Pu 5f": 98, "F 2p": 2, "the rest": 1}, "shares_of_the_lowest_empty_state_percent": {"Pu 5f": 94, "F 2p": 3, "Pu 6d": 2, "the rest": 1}}, "structure": {"cell": {"a": 9.212, "b": 6.609, "c": 7.807, "beta": 115.43}, "sites": [["Mg", "4a", 0, 0, 0], ["Pu", "4e", 0, 0.4466, 0.25], ["F", "4e", 0, 0.0813, 0.25], ["F", "8f", 0.0143, 0.3003, 0.9725], ["F", "8f", 0.2324, 0.0265, 0.6217]], "relaxed_in": "r²SCAN+U (U = 1 eV on Pu)", "starting_structure": "a calculated one from the Alexandria database"}, "ground_state": {"method": "r²SCAN+U", "program": "dft", "energy_above_hull_meV_per_atom": 95, "magnetic_order": "antiferromagnetic"}, "notes_on_the_results": {"notes": ["The remaining notes are on the crystal's structure and ground state.", "The ground state's moments on plutonium are the spins alone, without the orbital moments that spin–orbit coupling brings. The real moments on plutonium, and their order, may be quite different, or they may vanish.", "The electrons with a U may settle in several states, and this is the lowest that a search found in this cell."]}, "run_times": {"this_property": ["r²SCAN+U single point with density of states (14 atoms, 100 k-points, 968-point k-mesh for the density of states, spin-polarised): 2.9 min on 16 vCPUs (Intel Xeon)."]}}